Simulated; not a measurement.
{"formula": "MgB4O5(OH)4·7H2O", "space_group": "P-1", "property": "refractive index and optical absorption", "method": {"name": "r²SCAN+rVV10 by independent particles, moved to HSE06's gap, without excitons, local fields, phonons or spin–orbit coupling", "program": "dft", "known_error": "In our tests on three crystals of molecules or rare-gas atoms the refractive index was 6 to 9% too high, partly because their relaxed cells are denser than the measured ones."}, "notes": ["The onsets rest on HSE06's gap, which is too narrow in such crystals, and leave out excitons, which lower a real edge and so take back much of that error, or reverse it. In our two tests, that gap lay 0.3 and 0.4 eV above the measured edge of absorption.", "The remaining notes are on the crystal's structure and ground state.", "In a crystal of molecules, the gap in r²SCAN+rVV10 was typically 35 to 45% narrower than by G₀W₀ in our tests."], "structure": {"cell": {"a": 7.763, "b": 8.707, "c": 10.455, "alpha": 97.16, "beta": 103.54, "gamma": 108.29}, "sites": [["Mg", "2i", 0.1295, 0.3236, 0.2275], ["H", "2i", 0.0166, 0.1283, 0.3926], ["H", "2i", 0.0541, 0.459, 0.7479], ["H", "2i", 0.0648, 0.7965, 0.3791], ["H", "2i", 0.1088, 0.844, 0.1966], ["H", "2i", 0.1189, 0.8975, 0.9853], ["H", "2i", 0.1421, 1.0033, 0.8744], ["H", "2i", 0.1825, 0.3315, 0.9806], ["H", "2i", 0.1957, 0.2756, 0.492], ["H", "2i", 0.2015, 0.6287, 0.8362], ["H", "2i", 0.214, 0.5051, 0.0643], ["H", "2i", 0.2363, 0.6469, 0.6042], ["H", "2i", 0.2816, 0.8268, 0.1543], ["H", "2i", 0.2965, 0.0987, 0.2041], ["H", "2i", 0.3265, 0.5105, 0.6301], ["H", "2i", 0.3387, 0.5741, 0.427], ["H", "2i", 0.3664, 0.8716, 0.4695], ["H", "2i", 0.4533, 0.2679, 0.2996], ["H", "2i", 0.4686, 0.2677, 0.1098], ["B", "2i", 0.2033, 0.223, 0.7239], ["B", "2i", 0.3088, 0.0354, 0.5889], ["B", "2i", 0.4744, 0.2769, 0.9215], ["B", "2i", 0.4816, 0.6792, 0.3022], ["O", "2i", 0.0264, 0.25, 0.711], ["O", "2i", 0.0747, 0.8951, 0.8883], ["O", "2i", 0.0803, 0.5792, 0.7655], ["O", "2i", 0.1135, 0.2364, 0.3997], ["O", "2i", 0.1354, 0.3878, 0.0438], ["O", "2i", 0.1728, 0.0571, 0.6445], ["O", "2i", 0.204, 0.8967, 0.1514], ["O", "2i", 0.2664, 0.8829, 0.5099], ["O", "2i", 0.2815, 0.2277, 0.8704], ["O", "2i", 0.3389, 0.3477, 0.6806], ["O", "2i", 0.337, 0.5491, 0.332], ["O", "2i", 0.3418, 0.2216, 0.2184], ["O", "2i", 0.337, 0.6101, 0.5898], ["O", "2i", 0.4078, 0.6896, 0.1587], ["O", "2i", 0.4415, 0.7048, 0.9445], ["O", "2i", 0.4802, 0.1583, 0.6097]], "relaxed_in": "r²SCAN+rVV10", "starting_structure": "a calculated one from the Materials Project"}, "values": {"refractive_index_at_long_wavelengths": 1.48, "electronic_permittivity": 2.18, "refractive_index_at_589_nm": 1.49, "refractive_index_at_589_nm_by_polarisation": {"at 30° from b": 1.46, "at 27° from c": 1.49, "at 40° from a": 1.5}, "birefringence_at_long_wavelengths": 0.036, "birefringence_at_589_nm": 0.036, "abbe_number": 91, "onset_of_direct_absorption_at_1_per_μm_eV": 7.88, "onset_above_band_gap_eV": 0.73, "onset_of_direct_absorption_at_10_per_μm_eV": 9.15, "direct_absorption_at_589_nm_per_μm": 0, "efficiency_of_an_ideal_solar_cell_0.5_μm_thick_by_direct_absorption_percent": 0.0}, "measured": ["Measured: refractive index 1.485 (hungchaoite, at 589 nm, single value for anisotropic crystal)."], "ground_state": {"method": "r²SCAN+rVV10", "program": "dft", "energy_above_hull_meV_per_atom": 2, "magnetic_order": "none"}, "notes_on_the_results": {"notes": ["Every transition is moved up by 1.36 eV, which makes the least direct gap 7.15 eV, as in HSE06. That is also its band gap.", "The transition across r²SCAN+rVV10's least direct gap, at Γ, is weak: its Kane energy 2|p|²/m is 0.15 eV, as a mean over polarisations. The first transition at that point whose mean Kane energy is 1 eV or more lies 0.88 eV higher.", "Direct absorption that is under 1 per μm, but can still matter in a thick piece, begins at the least direct gap of 7.15 eV.", "Some polarisation reaches 1 per μm at 7.63 eV, and at 7.99 eV all of them do, a spread of 0.36 eV. The first polarisation lies at 39° from c and the last at 43° from c, 82° apart.", "Up to 14 eV, the mean ε₂, smoothed by 0.1 eV, has a peak of 1.7 at 10.8 eV."]}, "run_times": {"this_property": ["HSE06 single point with band energies (78 atoms, 12 k-points, bands at 6 k-points): 41 s on 32 vCPUs (Intel Xeon).", "r²SCAN+rVV10 single point with independent-particle optics (78 atoms, 36 k-points, 314 bands, k·p interpolation between the k-points): 2.0 min on 16 vCPUs (Intel Xeon).", "r²SCAN+rVV10 single point with independent-particle optics (78 atoms, 36 k-points, 1 k-point for the optics, 126 empty bands): 52 s on 16 vCPUs (Intel Xeon).", "Together these used 68 vCPU-minutes."]}}